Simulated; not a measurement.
{"material": "Ba₀.₅Pb₀.₅ZrO₃/SrSnO₃ on BaSnO₃(001)", "family": "junctions of perovskite oxides", "design": {"substrate": "BaSnO3", "face": "001", "first": "Ba0.5Pb0.5ZrO3", "second": "SrSnO3"}, "junction": "Ba₀.₅Pb₀.₅ZrO₃/SrSnO₃ on BaSnO₃(001)", "structure": "perovskite", "substrate": "BaSnO₃", "face": "(001)", "method": {"program": "dft", "version": "0.2.0 for most permittivities and relaxations of superlattices", "settings": "PAW at 520 eV. Each layer is relaxed in r²SCAN as a strained bulk crystal. Its band edges are those of a dielectric-dependent hybrid, which is PBE0 with its share of exact exchange set once to the inverse of the layer's electronic permittivity in r²SCAN. r²SCAN adds the shifts from a finer k-mesh and from spin–orbit coupling. The potentials at the atoms of an r²SCAN superlattice line up the two layers, whose middles are held while the interfaces relax, and the barriers are the mean of its two interfaces'."}, "check_against_measurements": {"summary": "The barrier for holes was compared with five measured junctions (Schafranek et al., 2011; Treske et al., 2015; Baniecki et al., 2017; Kim et al., 2019; Hoffmann et al., 2026), which are too few for a verdict. Two of the five are photoemission values that their authors think 0.3 and 0.4 eV too small, and two more junctions were left out since laboratories disagree. Its mean error was 0.58 eV in a value, more than the measured values' mean size of 0.34 eV, and 0.43 eV in a change between two junctions, which beats predicting no change (0.73 eV) only through one of the five. Two barriers calculated as 1.1 eV were measured as 0.16 and 0.30 eV, and one calculated as −0.54 eV as 0.15 eV. HSE06, which hadn't been chosen beforehand, did better on the same five, with 0.37 eV in a value and 0.16 eV in a change. The barrier for electrons did worse than predicting no change, with a mean error of 1.2 eV on six junctions, whose values were derived from valence offsets and gaps, or from tunnelling fits that their authors call underestimates (Kim et al., 2017 and 2019; Cho et al., 2021). Alloys and the gaps are unchecked.", "properties": {"barrier for holes": {"bar": "missed, with too few cases, an error in a change of 0.43 eV, against a bar of 0.35 and 0.73 for predicting no change, and an error in a value of 0.58 eV, against a bar of 0.17", "least_change_taken_as_resolved": "0.75 eV"}}, "failed": {"barrier for electrons": "an error in a change of 0.83 eV, against a bar of 0.13 and 0.27 for predicting no change"}}, "warnings": "An alloy is one small ordered cell, the interfaces are undoped, and the atoms don't vibrate. Whether a layer could be grown, or would relax its strain, separate or take another structure, is untested. Each bulk layer keeps a centre of inversion, so a ferroelectric is calculated unpolarised. The superlattice's free planes can polarise. In five junctions with a titanate, barring their moves in the plane changed the r²SCAN line-up by up to 0.05 eV. Relaxed in the DFT code's r²SCAN, eleven alloys' lattice constants lay from 0.1% below to 0.8% above the interpolated ones, so an alloy's strains can be out by that much. Two B cations in equal amounts are in rock-salt order, whose gap may be far from a random alloy's. The layers share an AO plane at one interface and a BO₂ plane at the other, and the barriers are the mean of the two. Those planes leave no charge even where the cations' valences differ, so any electron gas is left out.", "definitions": "The barrier for electrons is the second layer's conduction edge less the first's, and that for holes is the first's valence edge less the second's. Of the four methods, the last is the result, and the only one that the check against measurements speaks of. The substrate only sets the lattice in the plane. Strain is positive under tension, against a lattice that in an alloy is interpolated linearly between calculated ones.", "barriers_from_the_first_layer_into_the_second_eV": {"r²SCAN": {"electrons": -1.561, "holes": 0.513}, "HSE06": {"electrons": -1.751, "holes": 0.85}, "dielectric-dependent hybrid": {"electrons": -1.621, "holes": 1.113}, "that hybrid with spin–orbit coupling": {"electrons": -1.479, "holes": 1.117}}, "calculated_alignment": "staggered (type II)", "layers": [{"material": "Ba₀.₅Pb₀.₅ZrO₃", "is_an_ordered_model_of_an_alloy": true, "strains_along_the_cell_vectors_in_the_plane_percent": [-0.92, -0.92], "principal_strains_in_the_plane_percent": [-0.92, -0.92], "strain_along_the_growth_percent": 1.17, "mean_bonds_A": {"Zr–O": 2.101}, "mean_B_O_B_angles_degrees": {"in the plane": 163.8, "across the plane": 163.9}, "electronic_permittivity_r2scan": 5.14, "share_of_exact_exchange": 0.195, "orbitals_of_the_edges_r2scan": {"valence": {"O 2p": 0.783, "Pb 6s": 0.209}, "conduction": {"O 2s": 0.005, "O 2p": 0.018, "Zr 4d": 0.929, "Pb 6p": 0.046}}, "gap_eV": {"r²SCAN": 3.403, "HSE06": 4.144, "dielectric-dependent hybrid": 4.431, "that hybrid with spin–orbit coupling": 4.289}, "structure_before_relaxing_A": {"symbols": ["O", "O", "O", "O", "O", "O", "O", "O", "O", "O", "O", "O", "Zr", "Zr", "Zr", "Zr", "Ba", "Pb", "Ba", "Pb"], "cell": [[5.842, 0.0, 0.0], [0.0, 5.842, 0.0], [0.0, 0.0, 8.385163]], "positions": [[1.31445, 1.60655, -0.209609], [4.23545, 1.31445, 0.209609], [1.60655, 4.52755, -0.209609], [4.52755, 4.23545, 0.209609], [0.292128, 0.0, 2.096291], [2.628872, 2.921, 2.096291], [1.31445, 1.60655, 4.402191], [4.23545, 1.31445, 3.982973], [1.60655, 4.52755, 4.402191], [4.52755, 4.23545, 3.982973], [-0.292128, 0.0, 6.288873], [3.213128, 2.921, 6.288873], [0.0, 0.0, 0.0], [2.921, 2.921, 0.0], [0.0, 0.0, 4.192582], [2.921, 2.921, 4.192582], [2.921, 0.0, 2.096291], [0.0, 2.921, 2.096291], [2.921, 0.0, 6.288873], [0.0, 2.921, 6.288873]]}, "structure_after_relaxing_A": {"symbols": ["O", "O", "O", "O", "O", "O", "O", "O", "O", "O", "O", "O", "Zr", "Zr", "Zr", "Zr", "Ba", "Pb", "Ba", "Pb"], "cell": [[5.842, 0.0, 0.0], [0.0, 5.842, 0.0], [0.0, 0.0, 8.436804]], "positions": [[1.293641, 1.627377, 8.199268], [4.202134, 1.281113, 9.8e-05], [1.639866, 4.560887, 8.436706], [4.548359, 4.214623, 0.237536], [0.142031, 0.262153, 2.109201], [2.658604, 2.779092, 2.109201], [1.293641, 1.627377, 4.455938], [4.202134, 1.281113, 4.218304], [1.639866, 4.560887, 4.2185], [4.548359, 4.214623, 3.980866], [5.699969, -0.262153, 6.327603], [3.183396, 3.062908, 6.327603], [0.0, -0.0, 0.0], [2.921, 2.921, 0.0], [0.0, -0.0, 4.218402], [2.921, 2.921, 4.218402], [2.972395, -0.051394, 2.109201], [0.144872, 2.776049, 2.109201], [2.869605, 0.051394, 6.327603], [-0.144872, 3.065951, 6.327603]]}}, {"material": "SrSnO₃", "is_an_ordered_model_of_an_alloy": false, "strains_along_the_cell_vectors_in_the_plane_percent": [2.08, 2.08], "principal_strains_in_the_plane_percent": [2.08, 2.08], "strain_along_the_growth_percent": -1.52, "mean_bonds_A": {"Sn–O": 2.078}, "mean_B_O_B_angles_degrees": {"in the plane": 159.9, "across the plane": 155.3}, "electronic_permittivity_r2scan": 4.06, "share_of_exact_exchange": 0.246, "orbitals_of_the_edges_r2scan": {"valence": {"O 2p": 0.992, "Sr 4p": 0.005}, "conduction": {"O 2s": 0.223, "O 2p": 0.232, "Sn 5s": 0.447, "Sr 4s": 0.007, "Sr 5s": 0.091}}, "gap_eV": {"r²SCAN": 2.355, "HSE06": 3.242, "dielectric-dependent hybrid": 3.923, "that hybrid with spin–orbit coupling": 3.928}, "structure_before_relaxing_A": {"symbols": ["O", "O", "O", "O", "O", "O", "O", "O", "O", "O", "O", "O", "Sn", "Sn", "Sn", "Sn", "Sr", "Sr", "Sr", "Sr"], "cell": [[5.842, 0.0, 0.0], [0.0, 5.842, 0.0], [0.0, 0.0, 7.99467]], "positions": [[1.31445, 1.60655, -0.199855], [4.23545, 1.31445, 0.199855], [1.60655, 4.52755, -0.199855], [4.52755, 4.23545, 0.199855], [0.292116, 0.0, 1.998667], [2.628884, 2.921, 1.998667], [1.31445, 1.60655, 4.19719], [4.23545, 1.31445, 3.797479], [1.60655, 4.52755, 4.19719], [4.52755, 4.23545, 3.797479], [-0.292116, 0.0, 5.996002], [3.213116, 2.921, 5.996002], [0.0, 0.0, 0.0], [2.921, 2.921, 0.0], [0.0, 0.0, 3.997335], [2.921, 2.921, 3.997335], [2.921, 0.0, 1.998667], [0.0, 2.921, 1.998667], [2.921, 0.0, 5.996002], [0.0, 2.921, 5.996002]]}, "structure_after_relaxing_A": {"symbols": ["O", "O", "O", "O", "O", "O", "O", "O", "O", "O", "O", "O", "Sn", "Sn", "Sn", "Sn", "Sr", "Sr", "Sr", "Sr"], "cell": [[5.842, 0.0, 0.0], [0.0, 5.842, 0.0], [0.0, 0.0, 7.97135]], "positions": [[1.309164, 1.609281, 7.673696], [4.230164, 1.311719, 0.297654], [1.611836, 4.530281, 7.673696], [4.532836, 4.232719, 0.297654], [0.426843, 0.092197, 1.992838], [2.494157, 3.013197, 1.992838], [1.309164, 1.609281, 4.28333], [4.230164, 1.311719, 3.688021], [1.611836, 4.530281, 4.28333], [4.532836, 4.232719, 3.688021], [5.415157, -0.092197, 5.978513], [3.347843, 2.828803, 5.978513], [-0.0, 0.0, 0.0], [2.921, 2.921, 0.0], [0.0, 0.0, 3.985675], [2.921, 2.921, 3.985675], [2.952897, -0.149087, 1.992838], [-0.031897, 2.771913, 1.992838], [2.889103, 0.149087, 5.978513], [0.031897, 3.070087, 5.978513]]}}], "superlattice": {"thicknesses_A": {"Ba₀.₅Pb₀.₅ZrO₃": 23.2, "SrSnO₃": 25.9}, "atoms_held": [1, 3, 6, 8, 11, 14, 17, 20, 23, 26, 29, 31, 34, 36, 39, 42, 45, 48, 51, 53, 56, 59, 63, 66, 70, 73, 76, 79, 82, 85, 89, 92, 95, 98, 102, 105, 108, 111, 115, 118], "structure_before_relaxing_A": {"symbols": ["O", "O", "O", "O", "O", "O", "O", "O", "O", "O", "O", "O", "O", "O", "O", "O", "O", "O", "O", "O", "O", "O", "O", "O", "O", "O", "O", "O", "O", "O", "O", "O", "O", "Zr", "Zr", "Zr", "Zr", "Zr", "Zr", "Zr", "Zr", "Zr", "Zr", "Zr", "Ba", "Ba", "Ba", "Pb", "Pb", "Pb", "Ba", "Ba", "Pb", "Pb", "Pb", "O", "O", "O", "O", "O", "O", "O", "O", "O", "O", "O", "O", "O", "O", "O", "O", "O", "O", "O", "O", "O", "O", "O", "O", "O", "O", "O", "O", "O", "O", "O", "O", "O", "O", "O", "O", "O", "O", "O", "Sn", "Sn", "Sn", "Sn", "Sn", "Sn", "Sn", "Sn", "Sn", "Sn", "Sn", "Sn", "Sn", "Sr", "Sr", "Sr", "Sr", "Sr", "Sr", "Sr", "Sr", "Sr", "Sr", "Sr", "Sr", "Sr"], "cell": [[5.842, 0.0, 0.0], [0.0, 5.842, 0.0], [0.0, 0.0, 49.108098]], "positions": [[1.293641, 1.627377, 48.870562], [1.293641, 1.627377, 8.199268], [1.293641, 1.627377, 16.636072], [4.202134, 1.281113, 8.436902], [4.202134, 1.281113, 16.873706], [1.639866, 4.560887, 49.108], [1.639866, 4.560887, 8.436706], [1.639866, 4.560887, 16.87351], [4.548359, 4.214623, 8.67434], [4.548359, 4.214623, 17.111144], [0.142031, 0.262153, 2.109201], [0.142031, 0.262153, 10.546005], [0.142031, 0.262153, 18.982809], [2.658604, 2.779092, 2.109201], [2.658604, 2.779092, 10.546005], [2.658604, 2.779092, 18.982809], [1.293641, 1.627377, 4.455938], [1.293641, 1.627377, 12.892742], [1.293641, 1.627377, 21.329546], [4.202134, 1.281113, 4.218304], [4.202134, 1.281113, 12.655108], [4.202134, 1.281113, 21.091912], [1.639866, 4.560887, 4.2185], [1.639866, 4.560887, 12.655304], [1.639866, 4.560887, 21.092108], [4.548359, 4.214623, 3.980866], [4.548359, 4.214623, 12.41767], [4.548359, 4.214623, 20.854474], [5.699969, 5.579847, 6.327603], [5.699969, 5.579847, 14.764407], [3.183396, 3.062908, 6.327603], [3.183396, 3.062908, 14.764407], [3.183396, 3.062908, 23.201211], [-0.0, -0.0, 0.0], [-0.0, -0.0, 8.436804], [-0.0, -0.0, 16.873608], [2.921, 2.921, 8.436804], [2.921, 2.921, 16.873608], [-0.0, -0.0, 4.218402], [-0.0, -0.0, 12.655206], [-0.0, -0.0, 21.09201], [2.921, 2.921, 4.218402], [2.921, 2.921, 12.655206], [2.921, 2.921, 21.09201], [2.972395, 5.790606, 2.109201], [2.972395, 5.790606, 10.546005], [2.972395, 5.790606, 18.982809], [0.144872, 2.776049, 2.109201], [0.144872, 2.776049, 10.546005], [0.144872, 2.776049, 18.982809], [2.869605, 0.051394, 6.327603], [2.869605, 0.051394, 14.764407], [5.697128, 3.065951, 6.327603], [5.697128, 3.065951, 14.764407], [5.697128, 3.065951, 23.201211], [1.309164, 1.609281, 24.896394], [1.309164, 1.609281, 32.867744], [1.309164, 1.609281, 40.839094], [4.230164, 1.311719, 25.491702], [4.230164, 1.311719, 33.463052], [4.230164, 1.311719, 41.434402], [4.230164, 1.311719, 0.297654], [1.611836, 4.530281, 24.896394], [1.611836, 4.530281, 32.867744], [1.611836, 4.530281, 40.839094], [4.532836, 4.232719, 25.491702], [4.532836, 4.232719, 33.463052], [4.532836, 4.232719, 41.434402], [4.532836, 4.232719, 0.297654], [0.426843, 0.092197, 27.186886], [0.426843, 0.092197, 35.158236], [0.426843, 0.092197, 43.129586], [2.494157, 3.013197, 27.186886], [2.494157, 3.013197, 35.158236], [2.494157, 3.013197, 43.129586], [1.309164, 1.609281, 29.477378], [1.309164, 1.609281, 37.448728], [1.309164, 1.609281, 45.420078], [4.230164, 1.311719, 28.882069], [4.230164, 1.311719, 36.853419], [4.230164, 1.311719, 44.824769], [1.611836, 4.530281, 29.477378], [1.611836, 4.530281, 37.448728], [1.611836, 4.530281, 45.420078], [4.532836, 4.232719, 28.882069], [4.532836, 4.232719, 36.853419], [4.532836, 4.232719, 44.824769], [5.415157, 5.749803, 23.201211], [5.415157, 5.749803, 31.172561], [5.415157, 5.749803, 39.143911], [5.415157, 5.749803, 47.115261], [3.347843, 2.828803, 31.172561], [3.347843, 2.828803, 39.143911], [3.347843, 2.828803, 47.115261], [-0.0, -0.0, 25.194048], [-0.0, -0.0, 33.165398], [-0.0, -0.0, 41.136748], [2.921, 2.921, 25.194048], [2.921, 2.921, 33.165398], [2.921, 2.921, 41.136748], [2.921, 2.921, -0.0], [-0.0, -0.0, 29.179723], [-0.0, -0.0, 37.151073], [-0.0, -0.0, 45.122423], [2.921, 2.921, 29.179723], [2.921, 2.921, 37.151073], [2.921, 2.921, 45.122423], [2.952897, 5.692913, 27.186886], [2.952897, 5.692913, 35.158236], [2.952897, 5.692913, 43.129586], [5.810103, 2.771913, 27.186886], [5.810103, 2.771913, 35.158236], [5.810103, 2.771913, 43.129586], [2.889103, 0.149087, 23.201211], [2.889103, 0.149087, 31.172561], [2.889103, 0.149087, 39.143911], [2.889103, 0.149087, 47.115261], [0.031897, 3.070087, 31.172561], [0.031897, 3.070087, 39.143911], [0.031897, 3.070087, 47.115261]]}, "structure_after_relaxing_A": {"symbols": ["O", "O", "O", "O", "O", "O", "O", "O", "O", "O", "O", "O", "O", "O", "O", "O", "O", "O", "O", "O", "O", "O", "O", "O", "O", "O", "O", "O", "O", "O", "O", "O", "O", "Zr", "Zr", "Zr", "Zr", "Zr", "Zr", "Zr", "Zr", "Zr", "Zr", "Zr", "Ba", "Ba", "Ba", "Pb", "Pb", "Pb", "Ba", "Ba", "Pb", "Pb", "Pb", "O", "O", "O", "O", "O", "O", "O", "O", "O", "O", "O", "O", "O", "O", "O", "O", "O", "O", "O", "O", "O", "O", "O", "O", "O", "O", "O", "O", "O", "O", "O", "O", "O", "O", "O", "O", "O", "O", "O", "Sn", "Sn", "Sn", "Sn", "Sn", "Sn", "Sn", "Sn", "Sn", "Sn", "Sn", "Sn", "Sn", "Sr", "Sr", "Sr", "Sr", "Sr", "Sr", "Sr", "Sr", "Sr", "Sr", "Sr", "Sr", "Sr"], "cell": [[5.842, 0.0, 0.0], [0.0, 5.842, 0.0], [0.0, 0.0, 49.108098]], "positions": [[1.416963, 1.545097, 48.879353], [1.293641, 1.627377, 8.199268], [1.293146, 1.624397, 16.644957], [4.202134, 1.281113, 8.436902], [4.210579, 1.291652, 16.909599], [1.600673, 4.483625, 48.91085], [1.639866, 4.560887, 8.436706], [1.63435, 4.557484, 16.839951], [4.548359, 4.214623, 8.67434], [4.53222, 4.226688, 17.10541], [0.185167, -0.133293, 2.12345], [0.142031, 0.262153, 10.546005], [0.196129, 0.232934, 18.995208], [2.76207, 2.902054, 2.101127], [2.658604, 2.779092, 10.546005], [2.605172, 2.830424, 18.994955], [1.38332, 1.53347, 4.4379], [1.293641, 1.627377, 12.892742], [1.269126, 1.666906, 21.340419], [4.229352, 1.280295, 4.163767], [4.202134, 1.281113, 12.655108], [4.173222, 1.262284, 21.000253], [1.624211, 4.518788, 4.301791], [1.639866, 4.560887, 12.655304], [1.682705, 4.615249, 21.283919], [4.57462, 4.185465, 4.012905], [4.548359, 4.214623, 12.41767], [4.552771, 4.226425, 20.794902], [5.671322, 5.573989, 6.327517], [5.699969, 5.579847, 14.764407], [3.215606, 3.049508, 6.32015], [3.183396, 3.062908, 14.764407], [3.21429, 2.897692, 23.170563], [0.013123, 0.065466, 0.022092], [0.0, 0.0, 8.436804], [0.000831, -0.013821, 16.878385], [2.921, 2.921, 8.436804], [2.915313, 2.923174, 16.877521], [0.003486, 0.05072, 4.230747], [0.0, 0.0, 12.655206], [-0.003366, -0.029664, 21.113216], [2.880574, 2.928904, 4.200384], [2.921, 2.921, 12.655206], [2.974019, 2.930884, 21.102728], [2.921306, 5.841548, 2.105875], [2.972395, 5.790606, 10.546005], [2.969184, 5.779768, 18.987963], [-0.121457, 3.204949, 2.123097], [0.144872, 2.776049, 10.546005], [0.14507, 2.714899, 18.973184], [2.869921, 0.057412, 6.331965], [2.869605, 0.051394, 14.764407], [5.656933, 3.118644, 6.312807], [5.697128, 3.065951, 14.764407], [5.96106, 2.849344, 23.161391], [1.32156, 1.600543, 24.872356], [1.309164, 1.609281, 32.867744], [1.309673, 1.609119, 40.832719], [4.231977, 1.314482, 25.454916], [4.230164, 1.311719, 33.463052], [4.23121, 1.30889, 41.434996], [4.272293, 1.353492, 0.153606], [1.6291, 4.548344, 24.91618], [1.611836, 4.530281, 32.867744], [1.614453, 4.530279, 40.84348], [4.506061, 4.261159, 25.520299], [4.532836, 4.232719, 33.463052], [4.535976, 4.230407, 41.436744], [4.52153, 4.237567, 0.277727], [0.421584, 0.113892, 27.172503], [0.426843, 0.092197, 35.158236], [0.430454, 0.106411, 43.126174], [2.494675, 2.985184, 27.175183], [2.494157, 3.013197, 35.158236], [2.49728, 2.998551, 43.131093], [1.308919, 1.609977, 29.474326], [1.309164, 1.609281, 37.448728], [1.308632, 1.610532, 45.439015], [4.230813, 1.310801, 28.879504], [4.230164, 1.311719, 36.853419], [4.222998, 1.297033, 44.853809], [1.615598, 4.533505, 29.459186], [1.611836, 4.530281, 37.448728], [1.621842, 4.535187, 45.404741], [4.536353, 4.229825, 28.871632], [4.532836, 4.232719, 36.853419], [4.540037, 4.22439, 44.815523], [5.495894, 5.862501, 23.173413], [5.418714, 5.746542, 31.168149], [5.415157, 5.749803, 39.143911], [5.484358, 5.728817, 47.107164], [3.345063, 2.832585, 31.168537], [3.347843, 2.828803, 39.143911], [3.331994, 2.898139, 47.116873], [-0.004818, -0.032365, 25.177821], [0.0, 0.0, 33.165398], [0.001712, -1.5e-05, 41.135073], [2.940542, 2.930546, 25.182502], [2.921, 2.921, 33.165398], [2.922076, 2.918137, 41.138038], [2.932322, 2.931499, 0.03453], [0.000173, 0.000303, 29.170824], [0.0, 0.0, 37.151073], [0.007315, -0.007674, 45.113592], [2.92195, 2.920565, 29.171522], [2.921, 2.921, 37.151073], [2.92232, 2.918324, 45.127379], [2.950324, 5.702986, 27.179775], [2.952897, 5.692913, 35.158236], [2.957643, 5.687013, 43.131542], [5.810976, 2.764772, 27.175099], [5.810103, 2.771913, 35.158236], [5.811977, 2.767868, 43.131297], [2.91925, 0.116173, 23.171118], [2.888536, 0.148747, 31.168648], [2.889103, 0.149087, 39.143911], [2.921154, 0.122326, 47.102875], [0.032265, 3.069979, 31.168635], [0.031897, 3.070087, 39.143911], [0.032316, 3.064284, 47.139568]]}}, "run_times": ["r²SCAN relaxation of a strained layer in the DFT code, 4 runs (20 atoms): 25 to 87 s each on 16 vCPUs (AMD EPYC).", "r²SCAN bands and permittivity of a strained layer in the DFT code, 2 runs (20 atoms): 79 to 328 s each on 16 vCPUs (Intel Xeon).", "r²SCAN, HSE06, dielectric-dependent hybrid and spin–orbit levels of a strained layer in the DFT code, 2 runs (20 atoms): 102 to 282 s each on 16 vCPUs (AMD EPYC).", "r²SCAN relaxation of the superlattice (120 atoms): 337 s on 16 vCPUs (Intel Xeon)."]}